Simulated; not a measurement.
{"formula": "MoMnB2", "space_group": "Amm2", "property": "magnetic ground state among collinear orders", "method": {"name": "r²SCAN", "program": "dft", "known_error": "On metals of V to Ni other than oxides and halides in our tests, it told rightly whether a magnet has a net moment or is an antiferromagnet in 82 of 96, made strong magnets' net moments 14% too large on average, and gave moments to 13 of 22 that have no magnetic order. Its competing phases and elements may have used one too. Put on one zero, their energies agreed within 0.13 meV per atom in nine of ten, but about one magnetic run in fifty ended in another state."}, "notes": ["The moments are spins alone, and a site's is that within a sphere whose radius is about 0.4 of its atom's shortest bond.", "A label such as B2 counts that element's sites, in the structure's order.", "Plain r²SCAN's moments in the antiferromagnetic metals that we tested were about right where the measured ones are large, but 1 to 2 μB too high where those are about 2 μB or less. Plain r²SCAN also gives moments, small or large, to many metals that have no magnetic order."], "caution": "Some of these results are doubtful; see the notes after them.", "values": {"magnetic_order": "antiferromagnetic", "kind_of_order_is_decided_in_this_method": true, "net_moment_μB_per_formula_unit": 0.0, "site_moments_μB": {"Mn": [2.66, -2.66], "B2": [0.04, -0.04]}, "list_of_orders": [{"order": "the ground state's order (spins opposed in all of the Mn–Mn pairs at 3.02 Å, none at 3.11 Å, all at 4.34 Å and none at 4.36 Å)", "energy_meV_per_magnetic_atom": -42}, {"order": "spins opposed in half of the Mn–Mn pairs at 3.02 Å, none at 3.11 Å, half at 4.34 Å and none at 4.36 Å", "energy_meV_per_magnetic_atom": -11.9}, {"order": "parallel spins", "energy_meV_per_magnetic_atom": 0}, {"order": "spins opposed in none of the Mn–Mn pairs at 3.02 Å, none at 3.11 Å, none at 4.34 Å and all at 4.36 Å", "energy_meV_per_magnetic_atom": 60}]}, "structure": {"cell": {"a": 3.019, "b": 3.123, "c": 8.115}, "sites": [["Mo", "2a", 0, 0, 0], ["Mn", "2b", 0.5, 0, 0.2873], ["B", "2a", 0, 0, 0.7113], ["B", "2b", 0.5, 0, 0.5855]], "relaxed_in": "r²SCAN", "starting_structure": "a calculated one, made by putting other elements into a structure from the Materials Project or the Crystallography Open Database and relaxing it with the learned potential PET-OMat"}, "ground_state": {"method": "r²SCAN", "program": "dft", "energy_above_hull_meV_per_atom": 8}, "notes_on_the_results": {"notes": ["By their coarse meshes of k-points, the list's energies can be several meV off.", "Spins are opposed in all of the Mn–Mn pairs at 3.02 Å and in none at 3.12 Å. The spins form alternating (100) layers, 3.0 Å apart.", "This is the lowest state found from 12 collinear starts. The list's distances and energies, per Mn, are from rougher runs with fewer k-points, on the structure relaxed from parallel spins. With the two compared states relaxed and with the full k-points, this state lies 45 meV per Mn below parallel spins. The list leaves out further states, from +107 up."]}}